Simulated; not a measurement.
{"material": "amorphous SiO₂/largely crystalline HfO₂ with an oxide layer of 50% Ag and 50% Sn", "family": "dipole layers between amorphous silica and largely crystalline hafnia", "design": {"dopant": "Ag", "codopant": "Sn", "share": 50}, "added_cations_1e14_per_cm2": {"Ag": 3.63, "Sn": 3.63}, "method": "Learned potentials made this structure. NEP89 quenched the two films, and PET-MAD relaxed them, and then, with every mass set to 25 u, melted the middle of the stack at 5000 K, held it at 3200 K for 4.5 ps, cooled it to 1400 K in 9 ps and then to 100 K, and relaxed it. r²SCAN at 500 eV (PAW, Γ point, dipole correction) then relaxed it for up to 12 steps, towards 0.12 eV/Å. Atoms tagged 0 stayed where the potentials put them, and those tagged 2 moved as one body. The undoped stacks' and crystalline oxides' values were calculated beforehand in the DFT code, with the same PAW files. A threshold shift is the vacuum step of a blank, which is the same stack with a layer of HfO₂, less this stack's.", "check_against_measurements": "This method missed its check: for six elements, differences between mean shifts were 0.32 V off, where 0.25 was allowed and predicting no change gives 0.44. That supports a large change's direction, and not its size. The other quantities are unchecked. No measured shift was compared for Ag. No measured shift was compared for Sn.", "limits": "There is no silicon channel, gate metal or fixed charge, and the layer was put at the interface by hand. The potentials have no explicit long-range electrostatics. PET-MAD's energies favour large dipoles more than r²SCAN's do, so it probably exaggerates differences between layers. The slab's free faces can set its gap. The melt's height is fixed by an assumed volume for each oxide, which the added thickness mostly repeats.", "note": "This is one small glass. Its step scatters from glass to glass by 0.6 to 1.2 V, depending on the layer, so only the mean of many is a prediction. A state's shares are as the DFT code divides it among the atoms, and another division would give other shares.", "zero_of_the_shifts": "The blank only adds HfO₂ to HfO₂, which should shift nothing, yet its vacuum step lies 0.26 ± 0.05 V from that of the stack with no layer, for an unknown cause. So the zero of these shifts is unsure by about that much, and those from the blank were mostly more negative than the measured ones.", "threshold_shift_of_all_cells_V": {"mean": -0.548, "standard_error": 0.089, "cells": 108, "mean_from_the_stack_with_no_layer": -0.274}, "r2SCAN": {"vacuum_step_hafnia_less_silica_eV": -1.06, "slab_gap_eV": 2.018, "highest_filled_state_shares": {"O": 0.41, "Si": 0.01, "Hf": 0.01, "Ag": 0.56, "Sn": 0.01}, "lowest_empty_state_shares": {"O": 0.55, "Si": 0.03, "Hf": 0.02, "Ag": 0.2, "Sn": 0.2}, "threshold_shift_V": -0.206, "largest_force_left_eV_per_angstrom": 0.107, "dopants": {"Ag": {"effective_coordination_number": 2.99, "oxygen_bond_angstrom": 2.288, "share_of_its_oxygens_on_Si": 0.58, "share_of_its_oxygens_on_Hf": 0.42}, "Sn": {"effective_coordination_number": 4.85, "oxygen_bond_angstrom": 2.014, "share_of_its_oxygens_on_Si": 0.37, "share_of_its_oxygens_on_Hf": 0.58}}, "Si_O_Si_bridges": 44, "oxygens_on_one_Si": 9, "O_O_bonds": 0}, "structure_from_the_learned_potentials": {"cell_angstrom": [10.5, 10.5, 29.0], "elements": "O O Si O O O O O O Si Si O Si Si Si O O O Si O O O Si O O O Si Si O O Si O O O Si O Si O O Si O O O O O Si O Si O Si Si O O Si Si Si O O O O O Si O O O O Si Si O O O O Hf O O Hf Hf O O Hf O O O Hf O O O O O O O O O Hf O O O Hf Hf O O Hf O Hf O O Hf O Hf O Hf O O O Hf O Hf Hf O O O O O Hf Hf O Hf Hf Hf Hf O O O O O O Hf O O O O Hf O O Ag Sn Ag Ag O O Ag O O O Sn Sn O O Sn O O O", "tags": "011110111000001011111011111000010110111000100010011000110110111011010101211221211111222112112222112221111222212121111222221121121111112211222222111111111111111111", "positions_angstrom": [[4.499, 5.243, 8.145], [1.971, 2.531, 9.805], [4.707, 3.485, 12.172], [5.829, 8.95, 14.701], [3.179, 8.804, 12.043], [5.368, 9.921, 7.975], [0.125, 2.545, 18.118], [9.559, 0.092, 9.815], [0.021, 5.92, 10.346], [0.792, 3.009, 8.796], [7.914, 2.068, 6.522], [8.447, 5.785, 8.655], [2.76, 0.124, 5.781], [0.438, 2.083, 6.011], [9.466, 6.8, 9.474], [2.792, 8.955, 5.368], [1.054, 3.963, 11.725], [10.243, 8.01, 8.603], [1.372, 5.342, 11.002], [8.958, 7.981, 10.547], [1.017, 9.173, 10.64], [0.823, 3.657, 5.626], [3.652, 7.263, 11.93], [6.052, 0.94, 9.968], [6.381, 10.285, 12.326], [8.161, 1.626, 11.372], [1.775, 2.369, 11.441], [3.788, 9.513, 8.169], [1.086, 4.467, 8.077], [6.609, 2.054, 5.516], [2.963, 7.455, 6.199], [5.772, 2.312, 12.108], [4.731, 3.863, 5.891], [0.328, 5.03, 18.034], [4.126, 5.401, 9.746], [4.02, 1.155, 5.363], [5.989, 4.53, 14.864], [2.092, 6.453, 12.096], [4.327, 6.869, 10.5], [8.201, 5.135, 7.198], [9.337, 1.757, 5.768], [6.716, 5.608, 6.629], [2.502, 0.752, 11.663], [8.079, 3.522, 7.226], [2.84, 0.066, 7.4], [6.01, 0.874, 8.391], [4.846, 4.356, 10.783], [5.057, 2.26, 6.049], [9.622, 5.495, 6.428], [9.585, 1.537, 10.628], [6.622, 1.133, 11.457], [3.342, 8.028, 7.676], [1.396, 0.926, 5.321], [5.08, 5.308, 6.616], [2.474, 9.806, 10.959], [9.651, 9.122, 14.614], [7.493, 1.018, 7.712], [3.161, 2.954, 12.289], [4.95, 4.157, 13.632], [1.676, 6.366, 6.215], [2.534, 5.235, 9.901], [6.754, 10.002, 13.898], [9.865, 2.777, 9.584], [4.261, 6.503, 5.818], [3.452, 9.726, 9.71], [4.47, 6.858, 13.213], [0.707, 5.04, 6.565], [10.068, 9.066, 9.908], [0.707, 1.94, 7.593], [0.275, 1.631, 11.723], [5.08, 1.998, 7.662], [6.664, 0.946, 14.614], [9.081, 4.733, 22.14], [5.611, 10.244, 20.018], [9.301, 8.376, 16.006], [3.829, 2.146, 23.246], [7.329, 2.147, 23.248], [8.817, 0.404, 17.084], [5.578, 6.095, 23.62], [9.269, 9.031, 17.977], [1.967, 10.267, 20.064], [5.471, 7.53, 19.565], [7.358, 8.238, 18.012], [0.056, 1.425, 16.316], [0.325, 8.87, 21.864], [9.082, 3.291, 23.67], [3.829, 8.869, 21.861], [1.127, 5.063, 14.747], [0.556, 7.93, 17.963], [3.833, 6.147, 21.662], [2.589, 8.08, 14.91], [2.355, 7.526, 19.581], [7.323, 8.868, 21.862], [9.074, 9.982, 22.147], [7.327, 6.149, 21.662], [9.075, 0.847, 23.62], [2.09, 5.003, 19.989], [0.452, 6.413, 19.482], [5.577, 9.985, 22.15], [7.334, 3.619, 21.854], [2.078, 3.288, 23.663], [0.25, 1.156, 19.617], [4.258, 8.004, 17.108], [5.52, 3.778, 18.221], [7.439, 5.238, 18.025], [0.33, 6.149, 21.66], [5.582, 4.735, 22.139], [5.578, 0.85, 23.626], [0.326, 7.392, 23.25], [9.066, 10.258, 19.814], [3.828, 7.393, 23.25], [8.3, 9.522, 13.85], [9.073, 8.537, 23.674], [5.599, 4.993, 19.942], [9.07, 3.87, 18.475], [3.698, 10.268, 18.119], [7.362, 6.589, 19.494], [0.328, 2.146, 23.244], [2.077, 6.093, 23.616], [3.832, 3.617, 21.852], [2.077, 0.846, 23.617], [0.325, 0.898, 21.661], [3.762, 5.013, 17.962], [7.272, 1.176, 19.544], [7.324, 7.393, 23.251], [9.186, 7.521, 19.534], [2.085, 3.615, 18.088], [2.077, 9.98, 22.145], [5.53, 9.128, 18.211], [3.878, 6.217, 19.56], [0.645, 0.001, 17.85], [5.594, 2.343, 19.799], [3.91, 2.555, 17.991], [10.454, 8.124, 13.603], [3.835, 0.898, 21.663], [2.077, 8.536, 23.673], [3.848, 1.222, 19.555], [9.108, 5.074, 20.047], [7.325, 0.899, 21.664], [0.33, 3.618, 21.85], [5.574, 8.54, 23.679], [2.081, 4.732, 22.139], [9.078, 6.095, 23.618], [5.58, 3.293, 23.665], [2.52, 3.091, 14.42], [4.519, 7.532, 15.143], [2.085, 10.398, 13.835], [9.562, 4.61, 14.512], [9.053, 2.684, 15.895], [7.455, 4.84, 14.338], [7.983, 6.542, 15.818], [5.39, 5.838, 15.655], [1.725, 2.604, 16.3], [5.957, 3.36, 16.071], [2.115, 9.113, 18.364], [7.313, 1.664, 16.291], [6.363, 0.435, 17.707], [9.001, 2.34, 19.92], [1.319, 6.833, 14.089], [7.376, 2.704, 18.082], [2.06, 2.278, 19.653], [0.098, 10.447, 14.899]]}, "structure_after_r2SCAN": {"cell_angstrom": [10.5, 10.5, 29.0], "elements": "O O Si O O O O O O Si Si O Si Si Si O O O Si O O O Si O O O Si Si O O Si O O O Si O Si O O Si O O O O O Si O Si O Si Si O O Si Si Si O O O O O Si O O O O Si Si O O O O Hf O O Hf Hf O O Hf O O O Hf O O O O O O O O O Hf O O O Hf Hf O O Hf O Hf O O Hf O Hf O Hf O O O Hf O Hf Hf O O O O O Hf Hf O Hf Hf Hf Hf O O O O O O Hf O O O O Hf O O Ag Sn Ag Ag O O Ag O O O Sn Sn O O Sn O O O", "tags": "011110111000001011111011111000010110111000100010011000110110111011010101211221211111222112112222112221111222212121111222221121121111112211222222111111111111111111", "positions_angstrom": [[4.499, 5.243, 8.145], [1.982, 2.543, 9.784], [4.765, 3.522, 12.106], [5.922, 9.003, 14.732], [3.172, 8.836, 12.042], [5.368, 9.921, 7.975], [0.256, 2.709, 17.888], [9.572, 0.091, 9.79], [0.035, 5.92, 10.342], [0.792, 3.009, 8.796], [7.914, 2.068, 6.522], [8.447, 5.785, 8.655], [2.76, 0.124, 5.781], [0.438, 2.083, 6.011], [9.472, 6.798, 9.475], [2.792, 8.955, 5.368], [1.085, 3.974, 11.729], [10.254, 8.0, 8.601], [1.392, 5.361, 11.005], [8.962, 7.98, 10.54], [1.016, 9.184, 10.631], [0.823, 3.657, 5.626], [3.658, 7.301, 11.905], [6.038, 0.971, 9.963], [6.344, 10.273, 12.288], [8.173, 1.59, 11.364], [1.792, 2.379, 11.417], [3.788, 9.513, 8.169], [1.086, 4.467, 8.077], [6.609, 2.054, 5.516], [2.963, 7.455, 6.199], [5.815, 2.335, 12.107], [4.731, 3.863, 5.891], [0.483, 5.2, 17.828], [4.139, 5.423, 9.733], [4.02, 1.155, 5.363], [6.101, 4.661, 14.7], [2.119, 6.488, 12.068], [4.34, 6.888, 10.486], [8.201, 5.135, 7.198], [9.337, 1.757, 5.768], [6.716, 5.608, 6.629], [2.504, 0.78, 11.64], [8.079, 3.522, 7.226], [2.84, 0.066, 7.4], [6.01, 0.874, 8.391], [4.909, 4.371, 10.717], [5.057, 2.26, 6.049], [9.622, 5.495, 6.428], [9.594, 1.531, 10.614], [6.626, 1.133, 11.446], [3.342, 8.028, 7.676], [1.396, 0.926, 5.321], [5.08, 5.308, 6.616], [2.464, 9.828, 10.955], [9.761, 9.251, 14.424], [7.493, 1.018, 7.712], [3.219, 2.988, 12.205], [5.009, 4.267, 13.524], [1.676, 6.366, 6.215], [2.553, 5.237, 9.905], [6.81, 10.032, 13.84], [9.863, 2.78, 9.577], [4.261, 6.503, 5.818], [3.447, 9.729, 9.707], [4.473, 6.933, 13.203], [0.707, 5.04, 6.565], [10.071, 9.06, 9.899], [0.707, 1.94, 7.593], [0.285, 1.651, 11.699], [5.08, 1.998, 7.662], [6.731, 0.995, 14.505], [9.242, 4.925, 21.911], [5.765, 10.423, 19.795], [9.449, 8.507, 15.832], [3.991, 2.339, 23.016], [7.491, 2.34, 23.018], [8.973, 0.58, 16.925], [5.74, 6.288, 23.392], [9.434, 9.186, 17.788], [2.14, 10.443, 19.823], [5.653, 7.731, 19.41], [7.507, 8.41, 17.806], [0.186, 1.569, 16.093], [0.487, 9.062, 21.635], [9.243, 3.483, 23.44], [3.99, 9.061, 21.632], [1.284, 5.168, 14.68], [0.724, 8.09, 17.758], [3.994, 6.34, 21.433], [2.649, 8.207, 14.918], [2.489, 7.716, 19.418], [7.485, 9.06, 21.634], [9.235, 10.174, 21.918], [7.488, 6.341, 21.433], [9.236, 1.04, 23.391], [2.256, 5.182, 19.759], [0.611, 6.589, 19.272], [5.738, 10.178, 21.921], [7.495, 3.811, 21.625], [2.24, 3.481, 23.434], [0.412, 1.327, 19.386], [4.296, 8.05, 17.112], [5.671, 3.952, 18.009], [7.607, 5.415, 17.807], [0.491, 6.342, 21.432], [5.743, 4.928, 21.91], [5.739, 1.043, 23.397], [0.487, 7.584, 23.021], [9.227, 10.434, 19.606], [3.989, 7.586, 23.021], [8.357, 9.575, 13.709], [9.235, 8.729, 23.446], [5.75, 5.19, 19.705], [9.227, 4.048, 18.274], [3.866, 10.443, 17.875], [7.522, 6.762, 19.278], [0.489, 2.338, 23.015], [2.238, 6.286, 23.388], [3.993, 3.81, 21.623], [2.239, 1.039, 23.388], [0.487, 1.091, 21.432], [3.898, 5.182, 17.75], [7.448, 1.361, 19.327], [7.485, 7.585, 23.022], [9.346, 7.702, 19.325], [2.236, 3.803, 17.907], [2.238, 10.173, 21.916], [5.693, 9.296, 18.038], [4.042, 6.439, 19.31], [0.811, 0.148, 17.626], [5.76, 2.526, 19.575], [4.063, 2.732, 17.778], [10.567, 8.237, 13.435], [3.996, 1.091, 21.434], [2.238, 8.728, 23.444], [4.012, 1.401, 19.32], [9.265, 5.266, 19.829], [7.486, 1.091, 21.435], [0.491, 3.811, 21.621], [5.736, 8.732, 23.45], [2.242, 4.925, 21.91], [9.239, 6.288, 23.39], [5.741, 3.485, 23.436], [2.606, 3.046, 14.268], [4.567, 7.598, 15.121], [2.391, 10.541, 13.94], [9.682, 4.726, 14.322], [9.178, 2.78, 15.608], [7.539, 4.992, 14.113], [8.136, 6.702, 15.524], [5.519, 5.934, 15.559], [1.873, 2.728, 16.13], [6.114, 3.476, 15.878], [2.301, 9.26, 18.129], [7.46, 1.803, 16.1], [6.509, 0.608, 17.52], [9.162, 2.525, 19.716], [1.377, 6.958, 14.068], [7.546, 2.878, 17.866], [2.211, 2.45, 19.432], [0.183, 10.584, 14.68]]}, "run_times": ["melt and quench of 2 cells with the learned potential PET-MAD, 64 runs (162 atoms): 2,588 to 4,811 s each on 4 vCPUs (AMD EPYC, Intel Xeon).", "r²SCAN relaxation, 127 runs (162 atoms): 123 to 1,212 s each on 16 vCPUs (AMD EPYC, Intel Xeon).", "HSE06 single point, 3 runs (162 atoms): 427 to 565 s each on 16 vCPUs (AMD EPYC)."]}